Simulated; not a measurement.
{"formula": "Fr3Rb2AuSb2", "space_group": "R-3m", "property": "electric field gradients and quadrupole couplings", "method": {"name": "r²SCAN+rVV10", "program": "dft", "known_error": "These runs use's own PAW data, which differ from the ground state's."}, "notes": ["The gradients are for atoms at rest. Vzz is the tensor's principal value of largest size. A coupling is the size of eQVzz/h, for the isotope's tabulated quadrupole moment Q (Stone, IAEA, INDC(NDS)-0833, 2021). A site's number counts its element's sites in the structure's order.", "Spin–orbit coupling is left out, which can move the gradients at and beside Au and Sb. In our tests it moved some heavy elements' by next to nothing, and Bi's in Bi₂Se₃ by over half.", "We haven't compared a gradient at Fr1 and Fr2 with measurement, so the known error doesn't cover it.", "The remaining notes are on the crystal's structure and ground state.", "Nearly all the compounds of Fr from which the hull is built are copies of like elements' compounds, so a missing competing phase is likelier than usual.", "Without spin–orbit coupling, a narrow gap in r²SCAN+rVV10 of a compound of Sb, Te, Hg or Tl can be too wide as well as too narrow.", "With spin–orbit coupling a gap in r²SCAN+rVV10 is usually too narrow, so it needn't be nearer the real one than the gap without."], "values": {"sites": {"Fr1": {"Vzz_1e21_V_per_m2": 3.33, "asymmetry": 0.0}, "Fr2": {"Vzz_1e21_V_per_m2": 20.7, "asymmetry": 0.0}, "Rb": {"Vzz_1e21_V_per_m2": 2.85, "asymmetry": 0.0, "isotope": "87Rb", "quadrupole_coupling_size_MHz": 9.19, "highest_NQR_line_MHz": 4.6}, "Au": {"Vzz_1e21_V_per_m2": -51.1, "asymmetry": 0.0, "Vzz_axis": "along c (towards a neighbouring Sb)", "isotope": "197Au", "quadrupole_coupling_size_MHz": 676, "highest_NQR_line_MHz": 338}, "Sb": {"Vzz_1e21_V_per_m2": 13.1, "asymmetry": 0.0, "isotope": "121Sb", "quadrupole_coupling_size_MHz": 171, "highest_NQR_line_MHz": 51.4}}}, "structure": {"cell": {"a": 6.356, "c": 29.586}, "sites": [["Fr", "3a", 0, 0, 0], ["Fr", "6c", 0, 0, 0.1387], ["Rb", "6c", 0, 0, 0.284], ["Au", "3b", 0, 0, 0.5], ["Sb", "6c", 0, 0, 0.4098]], "relaxed_in": "r²SCAN+rVV10", "starting_structure": "a guess, made by putting other elements into another crystal's structure, with its cell estimated from like compounds, by learned potentials and a fit to DFT's volumes"}, "ground_state": {"method": "r²SCAN+rVV10", "program": "dft", "energy_above_hull_meV_per_atom": 0, "magnetic_order": "none"}, "notes_on_the_results": {"notes": ["By Löwdin's projections in the DFT code, Au's d orbitals hold 9.80 electrons, and dxy + dx²−y² − (dxz + dyz)/2 − dz² is +0.15, with z along the axis of Vzz. These counts move charge from anions to cations, so they compare only between sites with like neighbours, and to about 0.03 electron. A positive imbalance makes Vzz more positive, but uneven p orbitals, which aren't counted, often outweigh it.", "The gradient at Au is less sure than the known error says. Those of linear gold(I) were 11 to 38% too small, and those of square-planar gold(III) up to 1.9 mm/s off, most of all where the measured one is near zero."]}, "run_times": {"this_property": ["r²SCAN+rVV10 single point with electric field gradients (8 atoms, 108 k-points): 28 s on 4 vCPUs (Intel Xeon).", "r²SCAN+rVV10 single point (8 atoms, 108 k-points): 44 s on 4 vCPUs (Intel Xeon).", "Together these used 4.8 vCPU-minutes."]}}